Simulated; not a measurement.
{"formula": "NbNi4Ru", "space_group": "F-43m", "property": "magnetic ground state among collinear orders", "method": {"name": "r²SCAN", "program": "dft", "known_error": "On metals of V to Ni other than oxides and halides in our tests, it told rightly whether a magnet has a net moment or is an antiferromagnet in 82 of 96, made strong magnets' net moments 14% too large on average, and gave moments to 13 of 22 that have no magnetic order. Its competing phases and elements may have used any of our builds. Put on one zero, their energies agreed within 0.13 meV per atom in nine of ten, but about one magnetic run in fifty ended in another state."}, "notes": ["The moments are spins alone, and a site's is that within a sphere whose radius is about 0.4 of its atom's shortest bond.", "Moments that are too large can reverse the polarisation's sign, as they do in iron.", "In our tests r²SCAN made most magnetic metals' net moments too large, a few by over half. A weak moment can be several times too large, and even a large one may not be real."], "caution": "Some of these results are doubtful; see the notes after them.", "structure": {"cell": {"a": 6.609}, "sites": [["Nb", "4a", 0, 0, 0], ["Ni", "16e", 0.6242, 0.6242, 0.6242], ["Ru", "4c", 0.25, 0.25, 0.25]], "relaxed_in": "r²SCAN", "starting_structure": "a calculated one from the Alexandria database"}, "values": {"magnetic_order": "ferromagnetic", "kind_of_order_is_decided_in_this_method": true, "net_moment_μB_per_formula_unit": 2.17, "magnetisation_T": 0.35, "site_moments_μB": {"Nb": -0.17, "Ni": 0.48, "Ru": 0.73}, "spin_polarisation_at_fermi_level_percent": -33, "list_of_orders": [{"order": "parallel spins", "energy_meV_per_magnetic_atom": 0}, {"order": "spins opposed in none of the Ni–Ni pairs at 2.32 Å and half at 2.35 Å (0.3 μB on Ni and 0.5 μB on Ru)", "energy_meV_per_magnetic_atom": 17.2}, {"order": "spins opposed in none of the Ni–Ni pairs at 2.32 Å and 2/3 at 2.35 Å (0.3 μB on Ni and no moment on Ru)", "energy_meV_per_magnetic_atom": 23}, {"order": "spins opposed in 2/3 of the Ni–Ni pairs at 2.32 Å and none at 2.35 Å (0.2 μB on Ni and 0.2 μB on Ru)", "energy_meV_per_magnetic_atom": 25}]}, "ground_state": {"method": "r²SCAN", "program": "dft", "energy_above_hull_meV_per_atom": 27}, "notes_on_the_results": {"notes": ["By their coarse meshes of k-points, the list's energies can be several meV off.", "The polarisation is averaged over about 0.1 eV, and is negative since it favours the minority spin.", "This is the lowest state found from 11 collinear starts. The list's distances and energies, per Ni or Ru atom, are from rougher runs with fewer k-points, on the structure relaxed from parallel spins. With the two compared states relaxed and with the full k-points, the best other state lies 16.6 meV per Ni or Ru atom higher. The list leaves out the state without moments, which lies at +27.", "The ground state leaves out spin–orbit coupling, which is strong on Ru, and can change or remove the moments, and with them the order and any gap."]}}